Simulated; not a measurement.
{"formula": "WO3", "space_group": "P2_1/c", "property": "a dopant's or impurity's charge states, levels and formation energy", "of": {"defect": "Mn on W's site"}, "series": ["Guests on W's site in WO3 (P2_1/c)", "Mn on W's site in different crystals"], "results": {"r²SCAN": {"method": {"name": "r²SCAN supercell at one k-point, searched from several starting structures in PBEsol, corrected for its size, and set against HSE06's band edges, with the energies of the states that are stable or nearly so from a larger supercell of 160 atoms", "program": "VASP 6.6.1 for the supercells and the alignment of the band edges, and our DFT code for the host's permittivities, gap in HSE06 and competing phases, with our own scripts for the search, the relaxations and the size correction", "known_error": "As it's run here, against 45 measured levels of 3d metals on a site (19 in Si or Ge), this method was 0.21 eV off on average, or 17% of the gap (101% at worst), and mostly too high, where guessing mid-gap is 24% off. Any that it didn't find in the gap (8) count as at its edge. That missed our pass mark, since it often mistook the change from one guest to another. As it's run here, 30 levels of 3d metals were 0.19 eV from measured ones on average, or 22% of their mean depth, and mostly too high. Any that it didn't find in the gap (1) count as at its edge. The tests of the method as it's run here weren't blind: the calculation, and our rules for which values count, were refined after results on those cases had been seen, though nothing was fitted to them. With earlier builds and no larger supercell, a blind test passed our mark on 28 levels of Ti to Cu, nearly all in tetrahedral semiconductors, whose depths were 0.18 eV from measured ones on average (21% of the mean depth), though both in gaps of over 3.5 eV were 0.8 eV too high. Formation energies were checked only for 8 interstitial 3d metals in Si, and were 0.43 eV (16%) from measured ones on average, and mostly too low.", "formation_energies": "They are VASP's, all raised by 0.22 eV, which is our DFT code's difference from it on single points at a charge of −2, each with its own elements. That is because VASP's PAW files here are lighter. At a charge of +1 the shifted energy still lies about 0.14 eV above our DFT code's."}, "values": {"host_band_gap_in_HSE06_eV": 3.1, "stable_charges": [1, -2, -4], "further_charges_may_be_stable": true, "transition_levels": [{"charges": "+1/-2", "above_valence_band_eV": 1.41, "below_conduction_band_eV": 1.7}, {"charges": "-2/-4", "above_valence_band_eV": 2.81, "below_conduction_band_eV": 0.3}], "formation_energy_with_fermi_level_at_valence_band_top_eV": {"+1": 2.16, "0": 4.1, "-1": 5.08, "-2": 6.39, "-4": 12.0}, "formation_energy_with_fermi_level_in_mid_gap_eV": 3.28, "growth_for_these_energies": {"favours_the_defect": "most", "chemical_potentials_from_elements_at_0_K_eV": {"Mn": -4.0, "W": -5.96}, "in_equilibrium_with": ["O₂ gas at 1000 K and 1 bar", "solid MnO₂ from the Materials Project"]}, "unpaired_electrons": {"+1": null, "-2": 3, "-4": 3}}, "bader_charges": {"method": "Bader's partition of r²SCAN's density in our DFT code, on VASP's structures and spins, in units of e. They are usually much smaller than formal charges.", "by_the_cell's_charge": {"+1": {"guest": 2.02, "atom_that_it_replaces": 3.18, "nearest_neighbours": [{"element": "O", "count": 6, "mean_charge": -0.75, "in_the_perfect_crystal": -1.06}]}, "−2": {"guest": 2.08, "atom_that_it_replaces": 3.18, "nearest_neighbours": [{"element": "O", "count": 6, "mean_charge": -1.01, "in_the_perfect_crystal": -1.06}]}, "−4": {"guest": 1.99, "atom_that_it_replaces": 3.18, "nearest_neighbours": [{"element": "O", "count": 6, "mean_charge": -1.03, "in_the_perfect_crystal": -1.06}]}}}, "second_code": {"method": "Our DFT code repeated the stable states in r²SCAN as single points on VASP's structures and spins, with its own PAW files and its own energies of the elements. It then searched each for a lower electronic state, with the spin free and the atoms held. The structures, the band edges, any change in a larger supercell and any hydrogen-like estimate are taken from the first calculation, so those aren't checked.", "levels_above_valence_band": {"(+1/−2)": {"VASP_eV": 1.41, "dft_eV": 1.45, "difference_as_percent_of_the_gap": 1.5}, "(−2/−4)": {"VASP_eV": 2.81, "dft_eV": 2.83, "difference_as_percent_of_the_gap": 0.9}}, "formation_energy_from_the_elements_in_mid_gap": {"VASP_eV": 5.02, "dft_eV": 5.24, "difference_as_percent": 4.4}, "search_by_charge": {"+1": "It found no state more than 0.05 eV lower.", "−2": "It found no state more than 0.05 eV lower.", "−4": "It found no state more than 0.05 eV lower."}}}, "HSE06": {"method": {"name": "HSE06 supercell at one k-point, with the atoms relaxed from where r²SCAN left them after a search in PBEsol, and also from where the other hybrid did, and corrected for its size, with r²SCAN's changes of energy in a larger supercell of 160 atoms", "program": "Our DFT code, after the semilocal runs in VASP 6.6.1, with our own scripts for the search, the relaxations and the size correction", "known_error": "As it's run here, against 45 measured levels of 3d metals on a site (19 in Si or Ge), this method was 0.18 eV off on average, or 16% of the gap (101% at worst), where guessing mid-gap is 24% off. Any that it didn't find in the gap (7) count as at its edge. That missed our pass mark, since it often mistook the change from one guest to another. As it's run here, 30 levels of 3d metals were 0.18 eV from measured ones on average, or 21% of their mean depth. Any that it didn't find in the gap (5) count as at its edge. The tests of the method as it's run here weren't blind: the calculation, and our rules for which values count, were refined after results on those cases had been seen, though nothing was fitted to them."}, "values": {"host_band_gap_eV": 3.17, "stable_charges": [1, -2, -4, -5], "transition_levels": [{"charges": "+1/-2", "above_valence_band_eV": 1.53, "below_conduction_band_eV": 1.64}, {"charges": "-2/-4", "above_valence_band_eV": 2.5, "below_conduction_band_eV": 0.66, "doubt": "One of its states may have a widely spread carrier, so it is less sure"}, {"charges": "-4/-5", "above_valence_band_eV": 3.05, "below_conduction_band_eV": 0.11, "doubt": "One of its states may have a widely spread carrier, so it is less sure"}], "further_charges_may_be_stable": true}}, "DD-RSH-CAM": {"method": {"name": "DD-RSH-CAM supercell at one k-point, with the atoms relaxed from where r²SCAN left them after a search in PBEsol, and also from where the other hybrid did, and corrected for its size, with r²SCAN's changes of energy in a larger supercell of 160 atoms", "program": "Our DFT code, after the semilocal runs in VASP 6.6.1, with our own scripts for the search, the relaxations and the size correction", "known_error": "As it's run here, against 42 measured levels of 3d metals on a site (19 in Si or Ge), this method was 0.23 eV off on average, or 19% of the gap (89% at worst), where guessing mid-gap is 24% off. Any that it didn't find in the gap (7) count as at its edge. That missed our pass mark, since it often mistook the change from one guest to another. It gave no value for 3 more. As it's run here, 27 levels of 3d metals were 0.44 eV from measured ones on average, or 51% of their mean depth. We count that as a miss. Any that it didn't find in the gap (7) count as at its edge. It gave no value for 3 more, which may be the harder ones. The tests of the method as it's run here weren't blind: the calculation, and our rules for which values count, were refined after results on those cases had been seen, though nothing was fitted to them."}, "values": {"host_band_gap_eV": 3.86, "stable_charges": [1, -2, -4, -5], "further_charges_may_be_stable": true, "transition_levels": [{"charges": "+1/-2", "above_valence_band_eV": 2.3, "below_conduction_band_eV": 1.56}, {"charges": "-2/-4", "above_valence_band_eV": 2.42, "below_conduction_band_eV": 1.44, "doubt": "One of its states may have a widely spread carrier, so it is less sure"}, {"charges": "-4/-5", "above_valence_band_eV": 3.55, "below_conduction_band_eV": 0.31, "doubt": "One of its states may have a widely spread carrier, so it is less sure"}]}}}, "formation_energy_from_the_elements_in_mid_gap": {"about": "The guest comes from its element at 0 K, and any atom that it replaces returns to its own, so no compound limits their chemical potentials. The Fermi level is in the middle of HSE06's gap, and each method has its own lowest charge there. The elements have r²SCAN's structures and magnetic orders in each method, but for weak moments and moves worth under 0.05 eV, and any change that r²SCAN found in a larger supercell is added in each, unless the notes on HSE06 say otherwise. Unless it's noted otherwise, the r²SCAN and rev-vdW-DF2 values are VASP's, shifted by our DFT code's difference from it on single points in r²SCAN. The HSE06 value comes from the same code and supercells as its levels, with no dispersion forces. The rev-vdW-DF2 value comes from single points in VASP on r²SCAN's structures and spins, at each charge within 0.5 eV of the lowest in r²SCAN. HSE06's and rev-vdW-DF2's formation energies haven't been checked against measurements. The charge in mid-gap is −2 in r²SCAN, −2 in HSE06, −1 in rev-vdW-DF2. HSE06's value rests on elemental Mn and W, and a hybrid is poorly suited to a magnetic metal. The shift of VASP's values is 0.22 eV upwards.", "r²SCAN": {"program": "VASP, shifted towards our DFT code", "charge": -2, "energy_eV": 5.24}, "HSE06": {"program": "our DFT code", "charge": -2, "energy_eV": 5.37, "by_charge_with_fermi_level_at_valence_band_top_eV": {"+1": 3.94, "−2": 8.53, "−4": 13.53, "−5": 16.59}}, "rev-vdW-DF2": {"program": "VASP, shifted towards our DFT code", "charge": -1, "energy_eV": 5.08}, "agreement": {"on_the_sign": "they agree", "spread_eV": 0.29, "spread_as_percent_of_the_mean_size": 6}}, "explaining_quantities": {"about": "These are for the first supercell, and the charges that came out stable, except those whose energy is only an estimate. Each functional relaxes from the last one's structure, and stops once it's predicted to gain under 8 meV more (16 in r²SCAN, after its first step), so distances may be a few hundredths of an Å off its own minimum, or still the last one's. One k-point can split bonds that should be equal, by as much as 6% for a soft centre in a narrow gap, and so a splitting of that size doesn't show a real distortion. A guest's move off its site may be false too. Orbitals are Kohn–Sham ones at the supercell's one k-point, which misses the band edges, and count from that functional's own valence-band top with no correction for the cell's charge, so they aren't transition levels. The nearest atoms needn't all be bonded.", "host_band_edges_on_r²SCAN's_structure_with_the_mean_potentials_aligned": {"r²SCAN": {"valence_band_top_eV": 0.0, "conduction_band_bottom_eV": 2.1}, "HSE06": {"valence_band_top_eV": -0.67, "conduction_band_bottom_eV": 2.43}}, "host_static_permittivity_in_r²SCAN_principal_values": [10.3, 37.6, 60.6], "r²SCAN": {"moments_and_shares": "within VASP's atomic spheres", "nearest_atoms_of_the_replaced_atom_Å": {"O": [1.76, 1.81, 1.82, 1.99, 2.02, 2.18]}, "by_charge": {"+1": {"is_settled": false, "nearest_atoms_Å": {"O": [1.79, 1.83, 1.94, 1.95, 1.98]}, "guest_off_its_site_Å": 0.53, "largest_move_of_a_host_atom_Å": 1.13, "the_cell's_moment_μB": 2, "moment_on_the_guest_μB": 2.72, "highest_filled_orbital": {"eV": 0.01, "percent_on_the_guest": 17}, "lowest_empty_orbital": {"eV": 1.45, "percent_on_the_guest": 2}}, "-2": {"nearest_atoms_Å": {"O": [1.83, 1.84, 1.91, 1.92, 2.08]}, "guest_off_its_site_Å": 0.07, "largest_move_of_a_host_atom_Å": 0.21, "the_cell's_moment_μB": 3, "moment_on_the_guest_μB": 2.57, "highest_filled_orbital": {"eV": 0.2, "percent_on_the_guest": 27}, "lowest_empty_orbital": {"eV": 2.24, "percent_on_the_guest": 21}}, "-4": {"nearest_atoms_Å": {"O": [1.85, 1.87, 1.88, 1.89, 2.06]}, "guest_off_its_site_Å": 0.1, "largest_move_of_a_host_atom_Å": 0.23, "the_cell's_moment_μB": 3, "moment_on_the_guest_μB": 2.27, "highest_filled_orbital": {"eV": 1.94, "percent_on_the_guest": 29}, "lowest_empty_orbital": {"eV": 2.02, "percent_on_the_guest": 4}}}}, "HSE06": {"moments_and_shares": "Hirshfeld's and Voronoi's, in our DFT code", "nearest_atoms_of_the_replaced_atom_Å": {"O": [1.74, 1.8, 1.81, 1.98, 2.01]}, "by_charge": {"+1": {"nearest_atoms_Å": {"O": [1.83, 1.92, 1.94, 1.95]}, "guest_off_its_site_Å": 0.52, "largest_move_of_a_host_atom_Å": 1.12, "the_cell's_moment_μB": 2, "moment_on_the_guest_μB": 2.77, "highest_filled_orbital": {"eV": -0.05, "percent_on_the_guest": 0}, "lowest_empty_orbital": {"eV": 2.92, "percent_on_the_guest": 3}}, "-2": {"nearest_atoms_Å": {"O": [1.76, 1.83, 1.84, 1.91, 1.92, 2.09]}, "guest_off_its_site_Å": 0.08, "largest_move_of_a_host_atom_Å": 0.22, "the_cell's_moment_μB": 3, "moment_on_the_guest_μB": 2.65, "highest_filled_orbital": {"eV": 0.18, "percent_on_the_guest": 0}, "lowest_empty_orbital": {"eV": 3.32, "percent_on_the_guest": 2}}, "-4": {"nearest_atoms_Å": {"O": [1.87, 1.89, 1.9, 1.91, 2.08, 2.19]}, "guest_off_its_site_Å": 0.18, "largest_move_of_a_host_atom_Å": 0.24, "the_cell's_moment_μB": 5, "moment_on_the_guest_μB": 3.58, "highest_filled_orbital": {"eV": 2.25, "percent_on_the_guest": 0}, "lowest_empty_orbital": {"eV": 2.99, "percent_on_the_guest": 0}}, "-5": {"nearest_atoms_Å": {"O": [1.8, 1.89, 1.89, 1.9, 1.9, 2.04]}, "guest_off_its_site_Å": 0.12, "largest_move_of_a_host_atom_Å": 0.25, "the_cell's_moment_μB": 2, "moment_on_the_guest_μB": 1.91, "highest_filled_orbital": {"eV": 2.49, "percent_on_the_guest": 0}, "lowest_empty_orbital": {"eV": 3.39, "percent_on_the_guest": 0}}}}, "DD-RSH-CAM": {"moments_and_shares": "Hirshfeld's and Voronoi's, in our DFT code", "nearest_atoms_of_the_replaced_atom_Å": {"O": [1.73, 1.79, 1.8, 1.97, 1.99]}, "by_charge": {"+1": {"nearest_atoms_Å": {"O": [1.82, 1.85, 1.91, 2.34]}, "guest_off_its_site_Å": 0.91, "largest_move_of_a_host_atom_Å": 1.27, "the_cell's_moment_μB": 2, "moment_on_the_guest_μB": 3.67, "highest_filled_orbital": {"eV": -0.11, "percent_on_the_guest": 0}, "lowest_empty_orbital": {"eV": 4.16, "percent_on_the_guest": 3}}, "-2": {"nearest_atoms_Å": {"O": [1.76, 1.83, 1.84, 1.9, 1.91, 2.09]}, "guest_off_its_site_Å": 0.08, "largest_move_of_a_host_atom_Å": 0.22, "the_cell's_moment_μB": 3, "moment_on_the_guest_μB": 2.88, "highest_filled_orbital": {"eV": 0.16, "percent_on_the_guest": 0}, "lowest_empty_orbital": {"eV": 4.06, "percent_on_the_guest": 0}}, "-4": {"nearest_atoms_Å": {"O": [1.87, 1.88, 1.89, 1.9, 2.09, 2.2]}, "guest_off_its_site_Å": 0.18, "largest_move_of_a_host_atom_Å": 0.24, "the_cell's_moment_μB": 5, "moment_on_the_guest_μB": 3.69, "highest_filled_orbital": {"eV": 2.4, "percent_on_the_guest": 0}, "lowest_empty_orbital": {"eV": 3.68, "percent_on_the_guest": 0}}, "-5": {"nearest_atoms_Å": {"O": [1.81, 1.94, 1.96, 2.02, 2.04, 2.04]}, "guest_off_its_site_Å": 0.11, "largest_move_of_a_host_atom_Å": 0.24, "the_cell's_moment_μB": 4, "moment_on_the_guest_μB": 3.69, "highest_filled_orbital": {"eV": 2.69, "percent_on_the_guest": 0}, "lowest_empty_orbital": {"eV": 4.15, "percent_on_the_guest": 0}}}}}, "structure": {"host": {"relaxed_in": "r²SCAN", "relaxed_by": "our DFT code", "cell": {"a": 5.285, "b": 5.195, "c": 7.74, "beta": 91.36}, "sites": [["W", "4e", 0.2458, 0.2352, 0.2141], ["O", "4e", 0.0393, 0.5369, 0.2825], ["O", "4e", 0.2482, 0.1853, 0.494], ["O", "4e", 0.469, 0.5314, 0.7175]], "starting_structure": "a calculated one from the Materials Project"}, "defect_in_r²SCAN": {"supercell_vectors_Å": [[0.0, -10.39, 0.0], [10.571, 0.0, 0.012], [5.093, -5.195, 7.743]], "the_16_nearest_atoms_from_the_guest_by_charge_Å": {"+1, not settled": [["O", 1.38, 1.09, 0.29], ["O", 1.06, -1.41, -0.33], ["O", -0.36, -0.49, 1.72], ["O", -1.25, 1.48, 0.15], ["O", -0.37, 0.11, -1.91], ["O", -1.28, -0.65, -1.36], ["W", -0.33, 0.04, 3.45], ["W", 2.39, 2.57, 0.08], ["W", 2.44, -2.65, 0.09], ["O", 0.84, 1.4, 3.33], ["W", -2.74, 2.5, 0.1], ["O", -1.3, -3.55, -0.11], ["O", 2.38, 2.18, -2.07], ["O", 0.93, 3.71, -0.38], ["O", 2.47, -2.32, 1.82], ["O", 3.74, -1.18, -0.44]], "-2": [["O", 0.04, 0.27, -1.74], ["O", -1.46, -1.1, 0.01], ["O", 1.17, -1.41, 0.01], ["O", -1.16, 1.48, 0.35], ["O", 1.46, 1.18, 0.36], ["O", -0.03, -0.2, 2.08], ["W", -2.56, -2.53, 0.46], ["W", 2.56, -2.54, 0.47], ["W", -2.6, 2.56, 0.48], ["W", 2.62, 2.55, 0.48], ["W", 0.11, 0.14, -3.72], ["W", -0.07, 0.1, 3.8], ["O", -1.01, -1.5, -3.44], ["O", -1.12, -3.7, 0.5], ["O", -2.66, 2.37, -1.68], ["O", 3.8, -1.06, -0.05]], "-4": [["O", 0.01, 0.21, -1.77], ["O", 1.16, -1.44, 0.0], ["O", -1.46, -1.16, 0.02], ["O", 1.46, 1.15, 0.32], ["O", -1.18, 1.45, 0.32], ["O", -0.03, -0.23, 2.05], ["W", 2.56, -2.53, 0.45], ["W", -2.58, -2.53, 0.45], ["W", 2.61, 2.54, 0.47], ["W", -2.6, 2.56, 0.46], ["W", 0.06, 0.02, -3.72], ["W", -0.12, -0.01, 3.79], ["O", 1.17, 3.76, -0.1], ["O", -2.69, 2.32, -1.69], ["O", -1.06, -1.53, -3.49], ["O", 3.8, -1.11, -0.05]]}}}, "notes": {"on all the methods": ["Charges from +1 to −5 were calculated, in a supercell of 64 atoms whose images lie 10.4 Å apart. There, at one mean-value k-point, away from Γ, VASP relaxed 144 defect structures with PBEsol, and then, with r²SCAN, the best at each charge that the defect held. A relaxation stops, often at its first step in the second functional, once it is predicted to gain under 4 meV more in the first or 8 meV in the second (16 after its first step), and that gain is counted. One that runs out of steps may have up to 50 meV left. The size correction (after Kumagai and Oba) uses a static permittivity of 10 to 61 by axis. Of the structures in PBEsol, 52 began from random distortions, at charges of +1, 0, −1, −2, −3, −4 and −5. Where PBEsol left other forms near the best there, the lowest few were relaxed in r²SCAN too. Last, at +1, 16 in PBEsol began with two of the host's O atoms joined, which led to a lower state at a charge of +1. That stage, with its finds carried to nearby charges, lowered the first supercell's own state by 0.76 eV at +1. Afterwards the best structure was relaxed again in r²SCAN with another net moment: 5 μB at −4 and 4 μB at −5. Such starting structures were picked by the spins that a hybrid or a second code had found in a first pass, by close d orbitals, or by the next charge's new spin. That gave no clearly lower state that is counted. With 5 μB at −4 it is lower in the first supercell but higher in the larger one, and isn't counted. At the end the best structure was also tried with the net moment that a hybrid had found in a first pass: 5 μB at −4. That one was relaxed in r²SCAN in the first supercell and, if it was sound there, in the larger one, which decides. At −4 it gave no clearly lower state that is counted in r²SCAN.", "Only the nearest neighbours are listed, so longer bonds may be left out.", "Every value leaves out spin–orbit coupling, which in r²SCAN narrows the host's gap by 0.05 eV (2%).", "The host was relaxed with its symmetry kept. On a coarser k-mesh that both codes took, VASP's gap with the supercell's PAW files differs from our DFT code's in HSE06 by −0.182 eV (−5.9%), and in DD-RSH-CAM by −0.275 eV (−7.0%). The conduction-band bottom is set by our DFT code's gap, so depths below it from VASP's cells would change by as much against VASP's own.", "DD-RSH-CAM's share of exact exchange comes from the electronic permittivity in r²SCAN, and wasn't made self-consistent. Fitted to the screening in the random-phase approximation on r²SCAN's bands, its inverse range is 1.33 Å⁻¹.", "The search can still miss a lower structure. In 91 settled defects of a random sample, twelve further random starting structures at each charge that they held lowered the least energy at some Fermi level by over 0.1 eV in 11, in r²SCAN's first supercell. The median of those falls was 0.4 eV (17% of the gap), and the largest 1.9 eV. Counting unstable charges too, 27 of 424 states fell by over 0.1 eV. This record's values include no such further random structures.", "To scale any error here, 0.1 eV is 3.2% of this crystal's gap in HSE06. The tests and other runs of ours that the methods' notes cite mostly used earlier builds of the programs."], "on r²SCAN": ["Aligned by the mean electrostatic potential, HSE06's valence-band top lies 0.67 eV below r²SCAN's, and its conduction-band bottom 0.33 eV above r²SCAN's, whose gap is 2.10 eV with the supercell's settings. Unless it is said below, a deep level stays put while those edges move, so its depth changes by that edge's shift.", "With r²SCAN, VASP also relaxed the states that are stable or nearly so in a larger supercell, of 160 atoms whose images lie 13.9 Å apart, and corrected them likewise. That changed their energies by −0.02 eV at +1, +0.13 eV at 0, −0.06 eV at −1, −0.01 eV at −2, +0.07 eV at −3 and −0.25 eV at −4. The results include those changes, while the structures and the relaxation that follows a capture are the first cell's. Any other charge takes the change of the nearest one that was repeated. Counting from the valence-band top, the first cell alone gave (+1/−2) at 1.40 eV; (−2/−4) at 2.92 eV. A still larger cell might move (−2/−4) by up to as much again, either way.", "The level (+1/−2) takes more than one electron at once (negative U), and there the charge 0 lies 0.53 eV higher and −1 lies 0.10 eV higher. The level (−2/−4) takes more than one electron at once (negative U), and there the charge −3 lies 0.31 eV higher. At a charge of −4 the electron has a wide orbital made of the band's own states, so that electron's energy is counted from the conduction-band bottom, and moves with it from r²SCAN to HSE06.", "At a charge of −1 the defect can capture an electron from the conduction-band bottom, which frees 1.80 eV. Of that relaxation, 0.43 eV is the correction for the cell's size, mostly for the ions' polarisation beyond it. The motion and its forces are only those within the cell. By the forces that set off that motion, the phonons' mean energy is 75 meV, and so the Huang–Rhys factor is 14. That makes the band 0.67 eV wide at half its height in the cold, and 0.71 eV at 300 K. The two states' parabolas cross 0.12 eV up, which is the classical barrier to capture without light. Any error in HSE06's gap passes into these energies. This capture is at the level (−1/−2), 1.30 eV above the valence-band top and 1.80 eV below the conduction-band bottom. That isn't among the levels above, since the state at a charge of −1 misses being stable by 0.10 eV where it comes nearest. In that state, with two unpaired electrons and 85% of the atoms' spin on one Mn, it has 5 O at 1.66 to 1.95 Å, where W had 5 O at 1.75 to 2.00 Å. Stiff modes rule the phonons' mean energy, so the Huang–Rhys factor is a lower bound. This isn't the light of a transition within Mn's own d or f shells, which wasn't calculated. In our tests of an earlier version of this method in GaN, emission peaks were 0.15 to 0.9 eV too low, or 4 to 26% of its gap.", "Where Mn has a partly filled d or f shell, its levels are less sure, since r²SCAN misplaces such a shell. The spin isn't settled, since in the first supercell, with four unpaired electrons the charge of +1 lies only about 0.03 eV higher than with two.", "These further numbers aren't settled. A state at a charge of −5 isn't counted, since a carrier is too loosely held for this method to be trusted on its energy. If it is counted, then by r²SCAN's own states, at +1, 0, −1, −2, −3, −4 and −5, (−4/−5) lies 0.08 eV below the conduction-band bottom. A carrier in a wide orbital is counted from its band edge there, and moves with it from r²SCAN to HSE06. The energy of so spread an electron depends on the cell. At its one k-point, the perfect crystal's lowest empty level lies 0.39 eV above the conduction-band bottom.", "These numbers aren't settled, and are only for information. With the Fermi level at the valence-band top, the formation energy came out at 9.50 eV at a charge of −3.", "O₂ is taken as no richer than at 1000 K and 1 bar, and all else is at 0 K. With the Fermi level less than 0.11 eV below the conduction-band bottom its energy is below zero, so it would form until it had pushed the Fermi level back.", "By this method, the last two electrons at a charge of −4 leave the spin as it was, and this Mn's bonds about as long. So they may be a pair that the perfect crystal would trap too, which wasn't calculated, and that charge may not be the defect's own. In such a compound of W, HSE06's gap may be too wide as well as too narrow, and the levels' depths err with it. The edges' error also passes into the formation energies of charged states, and of those with a shallow or localised carrier.", "The chemical potentials rest on energies at 0 K in r²SCAN, by our DFT code, of the elements, the host and any competing phases, each relaxed within its symmetry and searched for lower magnetic states in small cells. Those phases were picked from lists of known and predicted crystals by earlier calculations and learned potentials' estimates, so one may have been missed. Unmeasured cells that seem to be only the host with a little of the guest weren't counted."], "on HSE06": ["Our DFT code then relaxed the perfect cell and twelve of the defect's structures in HSE06, on the same lattice. The perfect cell's atoms moved by up to 0.07 Å, which gained 0.29 eV, and the defect's structures were given the same moves beforehand. The valence-band top and the gap of 3.17 eV are HSE06's by our DFT code for the crystal's own cell, whose atoms were relaxed likewise, but on a k-mesh and with its symmetry kept. That widened the gap by 0.06 eV.", "At each structure's end our DFT code searched for a lower electronic state, with the net spin free. The atoms were held in that search, so it can miss a state that is lower only once they have moved. For the states that count it found none more than 0.03 eV lower.", "At a charge of +1 the defect was also relaxed from the structure and spin that it has in DD-RSH-CAM, which gave no clearly lower state that it holds tightly. At a charge of −4 the defect was also relaxed from the structure and spin that it has in DD-RSH-CAM, which gave the state that counts, whose gain on relaxing is from there.", "With r²SCAN, VASP also relaxed the states that are stable or nearly so in a larger supercell, of 160 atoms whose images lie 13.9 Å apart, and corrected them likewise. That changed their energies by −0.02 eV at +1, +0.13 eV at 0, −0.06 eV at −1, −0.01 eV at −2, +0.07 eV at −3 and −0.25 eV at −4. HSE06 wasn't run in that cell, and its energies at those charges are given the same changes. A still larger cell might move a level by up to as much again, either way. Any other charge takes the change of the nearest one that was repeated. But the hybrid's state takes +0.19 eV at −4 instead, which is r²SCAN's change for another of its structures or spins.", "As the Fermi level rises through the gap, the defect's charge goes from +1 to −2, then −4, then −5. (+1/−2) lies 1.53 eV above the valence-band top and 1.64 eV below the conduction-band bottom. It takes more than one electron at once (negative U), and there the charge 0 lies 0.83 eV higher and −1 lies 0.18 eV higher. (−2/−4) lies 2.50 eV above the valence-band top and 0.66 eV below the conduction-band bottom. It takes more than one electron at once (negative U), and there the charge −3 lies 0.30 eV higher. (−4/−5) lies 3.05 eV above the valence-band top and 0.11 eV below the conduction-band bottom.", "Counting from the valence-band top, the study from r²SCAN's energies, in HSE06's gap of 3.10 eV on r²SCAN's structure, has (+1/−2) at 1.41 eV; (−2/−4) at 2.80 eV.", "At a charge of −2, with three unpaired electrons and 88% of the atoms' spin on one Mn, it has 6 O at 1.76 to 2.09 Å, where W had 6 O at 1.74 to 2.18 Å. At a charge of −4, with five unpaired electrons and 70% of the atoms' spin on one Mn, it has 6 O at 1.87 to 2.19 Å, where W had 6 O at 1.74 to 2.18 Å. At a charge of −5, with two unpaired electrons and 82% of the atoms' spin on one Mn, it has 6 O at 1.80 to 2.04 Å, where W had 6 O at 1.74 to 2.18 Å.", "The defect's own relaxation in HSE06 gained 0.04 eV at +1, 0.89 eV at 0, 0.42 eV at −1, 0.04 eV at −2, 0.08 eV at −3, 0.05 eV at −4 and 0.13 eV at −5.", "The following capture's numbers are only for information, and aren't settled, since one of its two states isn't counted as stable. At a charge of −1 the defect can capture an electron from the conduction-band bottom, which frees 1.82 eV. The atoms then move, by 3.9 amu^½ Å in mass-weighted distance, and give 1.29 eV to phonons, so the emission peaks at 0.53 eV. Of that relaxation, 0.42 eV is the correction for the cell's size, mostly for the ions' polarisation beyond it. The motion and its forces are only those within the cell. By the forces that set off that motion, the phonons' mean energy is 62 meV, and so the Huang–Rhys factor is 21. That makes the band 0.67 eV wide at half its height in the cold, and 0.73 eV at 300 K. The two states' parabolas cross 0.05 eV up, which is the classical barrier to capture without light. Any error in HSE06's gap passes into these energies. This capture is at the level (−1/−2), 1.34 eV above the valence-band top and 1.82 eV below the conduction-band bottom. That isn't among the levels above, since the state at a charge of −1 misses being stable by 0.18 eV where it comes nearest.", "Where Mn has a partly filled d or f shell, its levels are less sure, since its starting structures and spins come from semilocal functionals, and a hybrid too can misplace such a shell. That near the conduction-band bottom, and at so high a charge, (−4/−5) may not lie in the gap at all, given the error of the correction for the cell's size. At a charge of −5 the correction for the cell's size is −0.4 eV. It takes the charge as a point, and hasn't been tested here at so high a charge, so what rests on that state is less sure than usual.", "In the study in r²SCAN, the last two electrons at a charge of −4 leave the spin as it was, and this Mn's bonds about as long. So they may be a pair that the perfect crystal would trap too, which wasn't calculated, and that charge may not be the defect's own. In such a compound of W, HSE06's gap may be too wide as well as too narrow, and the levels' depths err with it.", "The search didn't go past a charge of +1, at which two O are bonded to each other. Such a state can often take a further hole, so a higher charge may be stable.", "The search can miss holes that are trapped on separate anions, and the hybrid was given a further start for them only where its notes say so, on one choice of atoms. So a state with several holes may lie lower than any here, by some tenths of an eV or more, which would move or add levels on the valence band's side."], "on DD-RSH-CAM": ["Our DFT code then relaxed the perfect cell and twelve of the defect's structures in DD-RSH-CAM, on the same lattice. The perfect cell's atoms moved by up to 0.17 Å, which gained 1.23 eV, and the defect's structures were given the same moves beforehand. The valence-band top and the gap of 3.86 eV are DD-RSH-CAM's by our DFT code for the crystal's own cell, whose atoms were relaxed likewise, but on a k-mesh and with its symmetry kept. That narrowed the gap by 0.04 eV. DD-RSH-CAM's share of exact exchange falls from 100% at short range to 19% at long range, which is the inverse of the crystal's electronic permittivity, and is half way between at 0.4 Å. Where a band edge is made of d levels whose shell isn't full, DD-RSH-CAM's gap can be far too wide: by 1 to 3 eV in the monoxides from MnO to NiO (Liu et al., 2020, J. Phys.: Condens. Matter 32, 015502). In our tests it is 0.7 eV too wide in TiO₂, whose shell is empty, and in LiCoO₂, whose cobalt has no moment, it is 6.5 eV where HSE06 gives 4.2.", "At each structure's end our DFT code searched for a lower electronic state, with the net spin free. The atoms were held in that search, so it can miss a state that is lower only once they have moved. At a charge of −4 the state that counts is that search's, with five unpaired electrons, and lies 1.38 eV below the state with three unpaired electrons from which the search began, which is part of its gain on relaxing. At a charge of −5 the state that counts is that search's, with four unpaired electrons, and lies 1.24 eV below the state with two unpaired electrons from which the search began, which is part of its gain on relaxing.", "At a charge of +1 the defect was also relaxed from the structure and spin that it has in HSE06, which gave no clearly lower state that it holds tightly. At a charge of −4 the defect was also relaxed from the structure and spin that it has in HSE06, which gave no clearly lower state that it holds tightly.", "With r²SCAN, VASP also relaxed the states that are stable or nearly so in a larger supercell, of 160 atoms whose images lie 13.9 Å apart, and corrected them likewise. That changed their energies by −0.02 eV at +1, +0.13 eV at 0, −0.06 eV at −1, −0.01 eV at −2, +0.07 eV at −3 and −0.25 eV at −4. DD-RSH-CAM wasn't run in that cell, and its energies at those charges are given the same changes. A still larger cell might move a level by up to as much again, either way. Any other charge takes the change of the nearest one that was repeated. But the hybrid's state takes +0.19 eV at −4 and +0.19 eV at −5 instead, which is r²SCAN's change for another of its structures or spins.", "As the Fermi level rises through the gap, the defect's charge goes from +1 to −2, then −4, then −5. (+1/−2) lies 2.30 eV above the valence-band top and 1.56 eV below the conduction-band bottom. It takes more than one electron at once (negative U), and there the charge 0 lies 0.61 eV higher and −1 lies 0.02 eV higher. (−2/−4) lies 2.42 eV above the valence-band top and 1.44 eV below the conduction-band bottom. It takes more than one electron at once (negative U), and there the charge −3 lies 0.73 eV higher. (−4/−5) lies 3.55 eV above the valence-band top and 0.31 eV below the conduction-band bottom.", "Counting from the valence-band top, the study from r²SCAN's energies, in HSE06's gap of 3.1 eV, has (+1/−2) at 1.41 eV; (−2/−4) at 2.80 eV. That puts (+1/−2) 1.70 eV and (−2/−4) 0.30 eV below HSE06's conduction-band bottom.", "At a charge of −2, with three unpaired electrons and 95% of the atoms' spin on one Mn, it has 6 O at 1.76 to 2.09 Å, where W had 6 O at 1.72 to 2.17 Å. At a charge of −4, with five unpaired electrons and 71% of the atoms' spin on one Mn, it has 6 O at 1.87 to 2.20 Å, where W had 6 O at 1.72 to 2.17 Å. At a charge of −5, with four unpaired electrons and 92% of the atoms' spin on one Mn, it has 6 O at 1.81 to 2.04 Å, where W had 6 O at 1.72 to 2.17 Å.", "The defect's own relaxation in DD-RSH-CAM gained 0.64 eV at +1, 1.72 eV at 0, 0.94 eV at −1, 0.08 eV at −2, 0.16 eV at −3, 1.92 eV at −4 and 1.73 eV at −5.", "The following capture's numbers are only for information, and aren't settled, since one of its two states isn't counted as stable. At a charge of −2 the defect can capture a hole from the valence-band top, which frees 2.28 eV. The atoms then move, by 4.0 amu^½ Å in mass-weighted distance, and give 1.47 eV to phonons, so the emission peaks at 0.82 eV. Of that relaxation, 0.27 eV is the correction for the cell's size, mostly for the ions' polarisation beyond it. The motion and its forces are only those within the cell. By the forces that set off that motion, the phonons' mean energy is 60 meV, and so the Huang–Rhys factor is 24. That makes the band 0.70 eV wide at half its height in the cold, and 0.77 eV at 300 K. The two states' parabolas cross 0.11 eV up, which is the classical barrier to capture without light. Any error in DD-RSH-CAM's gap passes into these energies. This capture is at the level (−1/−2), 2.28 eV above the valence-band top and 1.58 eV below the conduction-band bottom. That isn't among the levels above, since the state at a charge of −1 misses being stable by 0.02 eV where it comes nearest.", "Where Mn has a partly filled d or f shell, its levels are less sure, since its starting structures and spins come from semilocal functionals, and a hybrid too can misplace such a shell. At a charge of −5 the correction for the cell's size is −0.4 eV. It takes the charge as a point, and hasn't been tested here at so high a charge, so what rests on that state is less sure than usual.", "In the study in r²SCAN, the last two electrons at a charge of −4 leave the spin as it was, and this Mn's bonds about as long. So they may be a pair that the perfect crystal would trap too, which wasn't calculated, and that charge may not be the defect's own.", "The search can miss holes that are trapped on separate anions, and the hybrid was given a further start for them only where its notes say so, on one choice of atoms. So a state with several holes may lie lower than any here, by some tenths of an eV or more, which would move or add levels on the valence band's side."]}, "run_times": ["HSE06 single point, with a search for lower states, in our DFT code, 2 runs (64 atoms): 319 to 432 s each on 8 vCPUs (AMD EPYC).", "HSE06 relaxation, with a search for lower states, in our DFT code, 15 runs (64 atoms): 259 to 5,936 s each on 8 vCPUs (AMD EPYC, Intel Xeon).", "HSE06 band edges of the host in our DFT code (16 atoms): 20 s on 16 vCPUs (AMD EPYC).", "HSE06 relaxation of the host's own cell in our DFT code (16 atoms): 77 s on 8 vCPUs (AMD EPYC).", "HSE06 band edges of the host in our DFT code (16 atoms): 58 s on 8 vCPUs (Intel Xeon).", "DD-RSH-CAM single point, with a search for lower states, in our DFT code, 2 runs (64 atoms): 435 to 1,186 s each on 8 vCPUs (AMD EPYC).", "DD-RSH-CAM relaxation, with a search for lower states, in our DFT code, 14 runs (64 atoms): 762 to 10,099 s each on 8 vCPUs (AMD EPYC, Intel Xeon).", "DD-RSH-CAM band edges of the host in our DFT code (16 atoms): 30 s on 16 vCPUs (AMD EPYC).", "DD-RSH-CAM relaxation of the host's own cell in our DFT code (16 atoms): 395 s on 8 vCPUs (Intel Xeon).", "DD-RSH-CAM band edges of the host in our DFT code (16 atoms): 154 s on 8 vCPUs (Intel Xeon).", "HSE06 single point of a reference in our DFT code, 2 runs (1 to 29 atoms): 19 to 1,838 s each on 8 vCPUs (AMD EPYC).", "r²SCAN single point, with a search for lower states, in our DFT code, 4 runs (64 atoms): 38 to 126 s each on 8 vCPUs (AMD EPYC, Intel Xeon).", "r²SCAN single point of a reference in our DFT code, 2 runs (1 to 29 atoms): 4 to 104 s each on 8 vCPUs (AMD EPYC)."]}